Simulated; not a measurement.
{"formula": "Sr2ZnSn2", "space_group": "C2/m", "property": "optical response and colour of a metal", "method": {"name": "r²SCAN", "program": "dft", "known_error": "In our tests on 21 metals, its reflectance near 633 nm missed the measured one by 4 percentage points in the median, but by 19 to 28 in copper, TiN and AuAl₂, and in an earlier test by 38 in VN."}, "notes": ["The spectrum is that of independent particles, without local fields or spin–orbit coupling. The free electrons' damping isn't calculated, but taken as 0.1 eV. The transitions between bands are smeared by 0.1 eV, and their lifetimes, which would smooth peaks and dips, are left out.", "A reflectance is a flat surface's at normal incidence, and the colour is that of its mirror reflection in daylight. They and ε are means over polarisations. The film is free-standing and has that mean ε, and the sunlight is AM1.5G. The sphere is far smaller than the wavelength, and a value for a range is a mean over photon energy.", "The lowest plasmon is taken as the first energy at which ε₁ rises through zero with an ε₂ under 2, or under 5 if that zero is sharp. The strongest peak of energy loss can lie far higher. Over 8 eV ε₁ often grazes zero, so the plasmon can be many eV wide, and another zero could have counted. Its energy hasn't been tested against measurement."], "values": {"unscreened_plasma_energy_of_free_electrons_eV": 1.35, "least_unscreened_plasma_energy_over_polarisations_eV": 1.05, "polarisation_of_plasmon_and_onset": "in the direction in which the crystal conducts best", "lowest_plasmon_eV": 11.46, "interband_onset_eV": null, "reflectance_percent": {"450 nm": 57, "550 nm": 53, "633 nm": 50, "650 nm": 50}, "permittivity_at_633_nm": {"ε1": 11, "ε2": 23}, "interband_ε2": {"0.5 eV": 12, "0.75 eV": 15, "1 eV": 13, "1.25 eV": 15, "1.5 eV": 18, "2 eV": 22, "3 eV": 15, "5 eV": 4.8}, "colour_CIELAB": {"L*": 78, "a*": -2, "b*": -4, "C*": 4}, "sunlight_absorbed_by_an_opaque_piece_percent": 50, "daylight_through_a_10_nm_film_percent": 18, "width_of_hyperbolic_range_eV": 0.0, "absorption_of_a_small_sphere_in_water_um2_per_um3": {"400 to 700 nm": 11, "700 to 1350 nm": 3.4}, "mean_interband_ε2_from_800_to_2500_nm": 14}, "structure": {"cell": {"a": 11.647, "b": 4.973, "c": 11.702, "beta": 118.71}, "sites": [["Sr", "4i", 0.0128, 0, 0.3334], ["Sr", "4i", 0.1837, 0, 0.1056], ["Zn", "4i", 0.2816, 0, 0.6473], ["Sn", "4i", 0.354, 0, 0.4428], ["Sn", "4i", 0.4854, 0, 0.1205]], "relaxed_in": "r²SCAN", "starting_structure": "a calculated one from the Alexandria database"}, "ground_state": {"method": "r²SCAN", "program": "dft", "energy_above_hull_meV_per_atom": 41, "magnetic_order": "none"}, "notes_on_the_results": {"notes": ["The free electrons' plasma energy is 1.35 eV (1.7 along b, 1.2 at 6° from a and 1.0 nearly perpendicular to the ab plane). The plasmon is given for light polarised in the direction in which the crystal conducts best. That polarisation's ε₁ first rises through zero at 0.39 eV, but with an ε₂ of 27 that is too damped to count as a plasmon. The lowest zero that is sharp, or has little loss, is the plasmon at 11.46 eV.", "Up to 8 eV, the mean ε₂ of the transitions between bands has a local peak of 26 at 2.4 eV. For light polarised in the direction in which the crystal conducts best, the ε₂ of the transitions between bands is already over 1 at 0.3 eV, the lowest energy that is looked at, so no onset is given. A clear window, in which it stays under 1 just above the plasmon, is looked for only where the plasmon lies under 5 eV.", "At 633 nm, by axis, ε is 8.4 + 30i nearly perpendicular to the ab plane, 10 + 15i along b and 15 + 22i at 3° from a. Depending on the polarisation, the reflectance runs from 44 to 57%, a contrast of 13 points.", "The absorption of a small sphere of it in water has no strong, clear peak between 0.5 and 5 eV, but rises to 112 μm² per μm³ by 5 eV. The sphere's plasmon needs ε₁ near −3.5 and a small ε₂.", "From 2.35 eV to 3.10 eV, ε₁ is negative for one polarisation and positive for another, and that is the widest of several such stretches. But to count as hyperbolic it has to be larger in size than ε₂ in both, and no such range is 0.05 eV wide. Within that stretch it comes nearest at 2.52 eV, where ε is −5.7 + 25i nearly perpendicular to the ab plane and 4.4 + 20i along b."]}, "run_times": {"this_property": ["r²SCAN single point with independent-particle optics (10 atoms, 240 k-points, 162 bands, k·p interpolation between the k-points): 43 s on 16 vCPUs (AMD EPYC)."]}}